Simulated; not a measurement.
{"formula": "Ti2VAl", "space_group": "P4/mmm", "property": "magnetic moments under pressure", "method": {"name": "r²SCAN, from cells of slightly less and more volume with the shape and atoms relaxed, at 0 K", "program": "dft", "known_error": "In our tests of r²SCAN on three strongly magnetic metals, the net moment's fall with pressure was within 12% of the measured one in two of them, but three times too small in YFe₂, and in 29 crystals whose d ln m/d ln V was 1 or more, another meta-GGA found no magnetic order in half, and typically differed by a factor of two in the rest."}, "notes": ["The remaining notes are on the crystal's structure and ground state.", "A non-collinear magnetic order, of which none was calculated, may be lower.", "r²SCAN can give a metal moments that are too large, or that the real one lacks, and can choose the wrong order."], "caution": "The crystal's structure or ground state is in some doubt; see the notes after the results.", "structure": {"cell": {"a": 3.2, "c": 6.218}, "sites": [["Ti", "2g", 0, 0, 0.2415], ["V", "1c", 0.5, 0.5, 0], ["Al", "1d", 0.5, 0.5, 0.5]], "relaxed_in": "r²SCAN", "starting_structure": "a calculated one from the Alexandria database"}, "values": {"log_moment_slope_with_log_volume": 1.76, "hydrostatic_bulk_modulus_GPa": 125}, "ground_state": {"method": "r²SCAN", "program": "dft", "energy_above_hull_meV_per_atom": 31, "magnetic_order": "antiferromagnetic"}, "notes_on_the_results": {"notes": ["With 2% less and more volume (steps of 0.02 in ln V), and the shape and atoms relaxed, in the same magnetic order, the pressure changes by +2.60 and −2.40 GPa, which is a bulk modulus of 125 GPa. Each 1% of volume changes a by 0.35% and c by 0.30%.", "The integral of the spin density's size, which is 0.62 μB per atom, changes by −3.51% when squeezed and by +3.53% when stretched, so d ln m/d ln V is 1.76.", "The remaining notes are on the crystal's structure and ground state.", "Another structure of this formula, one built by analogy with a form of Ti₂NbAl, in space group Cmcm, lies 28 meV per atom below the crystal."]}, "run_times": {"this_property": ["r²SCAN relaxation in a fixed cell, 5 runs (8 atoms, 800 k-points, spin-polarised): from 15 s (1 step) to 30 s (3 steps) on 16 vCPUs (Intel Xeon), summing to 1.9 min."]}}